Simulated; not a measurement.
{"title": "On β-ZrF₄(100) with one added ZrF₄ unit, one Zr atom takes 1 Cl in exchange for the surface's halide", "sort": "ligand exchange", "process": "A model of a step in thermal atomic layer etching. Materials and reagents are varied systematically, so this pair needn't be a known or workable etch.", "surface": "β-ZrF₄(100) with one added ZrF₄ unit. The reacting atom is the added Zr. As prepared it has 6 F as neighbours, of which 2 F are terminal. But the starting surface here is a rebuilt form that a search found, 0.06 eV below the prepared one in r²SCAN+rVV10, in which the Zr atom has 6 F as neighbours.", "notation": "Each energy is that of its equation's right side less the left, so it's negative where energy is released. What isn't in square brackets is a gas.", "series": [{"series": "On fluorides and fluorinated surfaces, a metal atom takes 1 Cl in exchange for the surface's halide", "what_changes": "the surface", "here": "β-ZrF₄(100) with one added ZrF₄ unit"}, {"series": "On surfaces of ZrF₄, a metal atom takes 1 Cl in exchange for the surface's halide", "what_changes": "the face or the site", "here": "β-ZrF₄(100) with one added ZrF₄ unit"}, {"series": "On β-ZrF₄(100) with one added ZrF₄ unit, one Zr atom takes 1 of an anionic ligand in exchange for the surface's halide", "what_changes": "the ligand", "here": "Cl"}, {"series": "On β-ZrF₄(100) with one added ZrF₄ unit, one Zr atom takes one Cl after another", "what_changes": "their number", "here": 1}], "method": {"slab": "The slab was cut from the crystal, at r²SCAN+rVV10's lattice, as a stoichiometric and nonpolar one whose ending the learned potential PET-MAD chose. Both its sides were relaxed in r²SCAN+rVV10 before its lowest atoms were held. One formula unit was then put on top, in the lowest place that the potential found, as a model of a rough surface. A search with that potential then led to a lower form of its top, which DFT confirmed and relaxed. For this record DFT relaxed all but the 54 held atoms of the slab's 165 (Zr₃₃F₁₃₂), in a periodic cell of 12.59 by 12.59 Å at 75° (1.54 nm²) that is 35 Å high.", "dft": "Plane-wave PAW DFT in our DFT code, with a cutoff of 570 eV (around which the plane waves fade out), the Γ point alone, Gaussian smearing of 0.02 eV and a dipole correction. Each gas is one molecule in a box, at the same cutoff. Structures were converged on r²SCAN+rVV10's own forces, to 0.03 eV/Å unless a doubt says otherwise, by our optimiser, in which a learned potential only chooses the next point. Each energy is then a single point with a search for lower electronic states, magnetic ones included. The values in HSE06-D3(BJ), rev-vdW-DF2, RPBE and ωB97M-V are such single points on r²SCAN+rVV10's structures, and not those methods' own minima or saddles. RPBE has no dispersion term, so can put a state that dispersion binds, as it does a large adsorbed molecule, far too high.", "search": "Each changed surface was searched with the potential PET-MAD-S 1.6, learned from r²SCAN without spin, with D3(BJ) added, in 144 to 480 relaxations from random starts, short hot dynamics, ligands placed anew and hops of anions. Only forms in which every ligand is whole and bonded to the reacting atom, and no other metal atom has moved by over 1.6 Å, were counted. Those counts include a deeper search, from new starts and with more moves of anions, for the surface without its Zr atom and 4 F. The vacancy was also searched without the limit on moves, which gained 0.1 eV at most. More starts were then made from these states' forms and their relatives' (with other ligands, or more or fewer, on this slab or a like one), and most were first relaxed and ranked with a second learned potential. Such a start led DFT to the given form of [the starting surface] and [the surface with 1 Cl on its Zr atom and 1 F fewer]. This record's counts and times leave out that ranking, and the starts that weren't kept. Molecules' shapes and spins were searched with the learned potential OrbMol-v2. DFT relaxed the lowest one or few of each, and its own lowest is given. A lower form may exist.", "crystal": "The bulk crystal is ZrF₄ in the space group C2/c, relaxed in r²SCAN+rVV10, with a 3×3×4 mesh of k-points."}, "known_errors": ["This sort missed our check against the temperatures at which chlorosilanes and TiCl₄ begin to etch fluoride powders, which tests only an order. Over 17 cases, the energy of an atom's whole removal from one flat face in r²SCAN+rVV10 put 28 of 38 like pairs (74%) in the measured order, where the mark was 75% and chance gives 50%. Those cases rest on seven slabs, and no other ligand or sort of surface was tested.", "A search with twice the effort and another seed led DFT to a form of one of the changed surfaces over 0.1 eV lower in 11 of 46 repeated cases (by up to 1.33 eV). Those repeats were made without any deeper search. On halides, slabs with 1.5 to 2.1 times the atoms changed 12 cases' energies by 0.076 eV on average (2.1% of their mean size), and by at most 0.22. VASP, on the same structures and where it found the same total moments, changed 26 cases' energies by 0.035 eV on average (1.3% of their mean size), and by at most 0.18. A finer k-mesh changed 24 cases' energies by 0.007 eV on average (0.2% of their mean size), and by at most 0.08.", "With two or more ligands on the atom, one search alone can miss a far lower form. ", "Molecules and crystals passed our check of the changes between like cases, against measured or tabulated enthalpies, which include the vibrations that these energies lack. r²SCAN+rVV10's mean errors, with their shares of the enthalpies' mean size, were 0.17 eV (5%) for 19 sublimations of halides, 0.10 eV (9%) for 13 gaseous dimers and adducts, 0.31 eV (33%) for 9 gas reactions that each exchange two to four F for Cl (half of it from InF₃ alone) and 0.33 eV (35%) for 4 reactions that form gaseous acetylacetonates. In the first two groups its values mostly lie above the enthalpies. On r²SCAN+rVV10's structures the four shares were 4, 8, 50 and 52% in HSE06-D3(BJ); 11, 10, 39 and 46% in rev-vdW-DF2; 43, 42, 41 and 53% in RPBE; 4, 5, 35 and 24% in ωB97M-V.", "Energies are electronic ones, extrapolated to no smearing, with no zero-point, thermal or entropy terms and no spin–orbit coupling. They hold for this slab and coverage, and the slab's size wasn't varied for this case.", "These are differences between minima. No barrier was calculated, nor any decomposition of the ligands, and each gas is the one written molecule, though some would condense or form larger ones."], "values": [{"quantity": "energy to take up the last ligand from its acid", "definition": "[the starting surface] + HCl → [the surface with 1 Cl on its Zr atom and 1 F fewer] + HF", "eV": {"r²SCAN+rVV10": 0.25, "HSE06-D3(BJ)": 0.18, "rev-vdW-DF2": 0.28, "RPBE": 0.33, "ωB97M-V": 0.28}, "agreement": "The 4 methods with dispersion agree on the sign, and span 0.10 eV, or 40% of r²SCAN+rVV10's value. RPBE, without dispersion, has the same sign as r²SCAN+rVV10."}, {"quantity": "energy for the atom to leave with its ligands", "definition": "[the surface with 1 Cl on its Zr atom and 1 F fewer] → [the surface without its Zr atom and 4 F] + ZrF₃Cl", "eV": {"r²SCAN+rVV10": 2.04, "HSE06-D3(BJ)": 1.5, "rev-vdW-DF2": 1.16, "RPBE": -0.96, "ωB97M-V": 2.05}, "agreement": "The 4 methods with dispersion agree on the sign, and span 0.89 eV, or 44% of r²SCAN+rVV10's value. RPBE, without dispersion, has the opposite sign to r²SCAN+rVV10."}, {"quantity": "energy for the atom to leave as its plain halide", "definition": "[the starting surface] → [the surface without its Zr atom and 4 F] + ZrF₄", "eV": {"r²SCAN+rVV10": 2.1, "HSE06-D3(BJ)": 1.54, "rev-vdW-DF2": 1.21, "RPBE": -0.87, "ωB97M-V": 2.12}, "agreement": "The 4 methods with dispersion agree on the sign, and span 0.91 eV, or 43% of r²SCAN+rVV10's value. RPBE, without dispersion, has the opposite sign to r²SCAN+rVV10."}, {"quantity": "energy of the whole removal from this site", "definition": "[the starting surface] + HCl → [the surface without its Zr atom and 4 F] + ZrF₃Cl + HF", "eV": {"r²SCAN+rVV10": 2.29, "HSE06-D3(BJ)": 1.68, "rev-vdW-DF2": 1.44, "RPBE": -0.64, "ωB97M-V": 2.33}, "agreement": "The 4 methods with dispersion agree on the sign, and span 0.89 eV, or 39% of r²SCAN+rVV10's value. RPBE, without dispersion, has the opposite sign to r²SCAN+rVV10."}, {"quantity": "energy of the whole removal from the bulk crystal", "definition": "[one Zr atom's share of the bulk crystal] + HCl → ZrF₃Cl + HF", "eV": {"r²SCAN+rVV10": 2.79, "HSE06-D3(BJ)": 2.43, "rev-vdW-DF2": 2.12, "RPBE": 0.61, "ωB97M-V": 2.84}, "agreement": "The 4 methods with dispersion agree on the sign, and span 0.72 eV, or 26% of r²SCAN+rVV10's value. RPBE, without dispersion, has the same sign as r²SCAN+rVV10."}, {"quantity": "energy to take up the last ligand from another reagent", "definition": "[the starting surface] + SiCl₄ → [the surface with 1 Cl on its Zr atom and 1 F fewer] + SiFCl₃", "eV": {"r²SCAN+rVV10": -0.29, "HSE06-D3(BJ)": -0.25, "rev-vdW-DF2": -0.2, "RPBE": -0.14, "ωB97M-V": -0.24}, "agreement": "The 4 methods with dispersion agree on the sign, and span 0.09 eV, or 31% of r²SCAN+rVV10's value. RPBE, without dispersion, has the same sign as r²SCAN+rVV10."}, {"quantity": "energy of the whole removal from this site by that reagent", "definition": "[the starting surface] + SiCl₄ → [the surface without its Zr atom and 4 F] + ZrF₃Cl + SiFCl₃", "eV": {"r²SCAN+rVV10": 1.75, "HSE06-D3(BJ)": 1.25, "rev-vdW-DF2": 0.96, "RPBE": -1.1, "ωB97M-V": 1.81}, "agreement": "The 4 methods with dispersion agree on the sign, and span 0.85 eV, or 49% of r²SCAN+rVV10's value. RPBE, without dispersion, has the opposite sign to r²SCAN+rVV10."}], "notes": ["HSE06-D3(BJ), rev-vdW-DF2 and above all RPBE put the prepared surface below the rebuilt one, which shifts their values wherever only one side is rebuilt."], "states": {"about": "All of these are r²SCAN+rVV10's, unless a key names another method. An atom's number is its place in the cell, and a bonded neighbour is any atom within about 1.3 times the sum of the covalent radii. A slab's gap and edges are those of the whole thin slab at its k-points, surface states and underside included, so they aren't the material's own. Where a molecule has no bound empty level, its LUMO is a state of its box. The dipole is the whole cell's, and is positive where its positive end is on top. Numbers differ from state to state. Positions are those of the reacting atom, its ligands and their bonded neighbours, or of the atoms around a vacancy, with the vacuum along +z.", "each": [{"state": "the starting surface", "formula": "Zr₃₃F₁₃₂", "other_starts_relaxed_by_dft_lie_higher_by_eV": [0.06], "bonded_neighbours_Å": {"Zr161": "F164 1.88, F146 2.00, F165 2.04, F162 2.07, F141 2.07, F163 2.08"}, "bonds_that_tie_it_to_the_surface_Å": {"Zr161": [2.0, 2.04, 2.07, 2.07, 2.08]}, "bader_charges_e": {"Zr161": 2.88}, "gap_eV": {"r²SCAN+rVV10": 5.35, "HSE06-D3(BJ)": 6.89}, "band_edges_from_the_vacuum_eV": {"r²SCAN+rVV10": {"highest_filled": -10.2, "lowest_empty": -4.84}, "HSE06-D3(BJ)": {"highest_filled": -11.37, "lowest_empty": -4.48}}, "dipole_e_Å": 0.36, "positions_Å": "F141 9.02 8.54 17.37; F146 10.94 7.50 18.76; Zr161 9.47 8.69 19.39; F162 7.69 9.72 19.18; F163 10.50 10.39 18.79; F164 9.75 8.88 21.24; F165 8.31 7.00 19.41"}, {"state": "the surface with 1 Cl on its Zr atom and 1 F fewer", "formula": "Zr₃₃ClF₁₃₁", "other_starts_relaxed_by_dft_lie_higher_by_eV": [0.08, 0.09, 0.12, 0.23], "bonded_neighbours_Å": {"Zr161": "F146 1.99, F164 2.04, F141 2.07, F162 2.07, F163 2.08, Cl165 2.33"}, "bonds_that_tie_it_to_the_surface_Å": {"Zr161": [1.99, 2.04, 2.07, 2.07, 2.08]}, "ligands'_bonds_to_metal_atoms_Å": ["Cl: Cl165–Zr161 2.33"], "rise_from_its_starting_place_Å": 0.0, "bader_charges_e": {"Zr161": 2.79, "Cl165": -0.58}, "gap_eV": {"r²SCAN+rVV10": 4.66, "HSE06-D3(BJ)": 5.7}, "band_edges_from_the_vacuum_eV": {"r²SCAN+rVV10": {"highest_filled": -9.47, "lowest_empty": -4.81}, "HSE06-D3(BJ)": {"highest_filled": -10.14, "lowest_empty": -4.44}}, "dipole_e_Å": 0.38, "positions_Å": "F141 9.02 8.54 17.38; F146 10.94 7.50 18.76; Zr161 9.47 8.68 19.39; F162 7.69 9.72 19.18; F163 10.50 10.39 18.78; F164 8.31 7.00 19.40; Cl165 9.84 8.90 21.68"}, {"state": "HCl", "formula": "HCl", "bonded_neighbours_Å": {"H1": "Cl2 1.28"}, "bader_charges_e": {"H1": 0.29, "Cl2": -0.29}}, {"state": "HF", "formula": "HF", "bonded_neighbours_Å": {"H1": "F2 0.92"}, "bader_charges_e": {"H1": 0.72, "F2": -0.72}}, {"state": "the surface without its Zr atom and 4 F", "formula": "Zr₃₂F₁₂₈", "other_starts_relaxed_by_dft_lie_higher_by_eV": [0.28], "bonded_neighbours_Å": {"F141": "Zr21 1.88", "F160": "Zr23 1.87", "Zr21": "F141 1.88, F142 1.91, F114 2.12, F111 2.14, F127 2.17, F110 2.21, F128 2.25", "Zr30": "F147 1.87, F128 2.02, F117 2.04, F134 2.04, F139 2.05, F109 2.12", "Zr26": "F148 1.87, F118 2.07, F122 2.08, F120 2.08, F125 2.10, F126 2.15, F121 2.20", "Zr22": "8 F at 2.07 to 2.14"}, "gap_eV": {"r²SCAN+rVV10": 5.56, "HSE06-D3(BJ)": 7.06}, "dipole_e_Å": 0.02, "positions_Å": "Zr21 5.99 9.62 17.95; Zr22 8.85 8.41 15.14; Zr26 12.36 7.21 17.04; Zr30 7.30 5.73 17.91; F141 6.92 10.15 19.50; F160 11.33 11.30 18.92"}, {"state": "ZrF₃Cl", "formula": "ZrClF₃", "bonded_neighbours_Å": {"Zr1": "F3 1.89, F2 1.89, F4 1.89, Cl5 2.35"}, "bader_charges_e": {"Zr1": 2.67, "F2": -0.68, "F3": -0.68, "F4": -0.68, "Cl5": -0.63}, "homo_lumo_gap_eV": {"r²SCAN+rVV10": 6.4, "HSE06-D3(BJ)": 7.4}, "positions_Å": "Zr1 8.05 7.89 7.86; F2 6.48 6.85 8.05; F3 9.53 6.72 7.70; F4 7.91 8.92 6.28; Cl5 8.32 9.29 9.72"}, {"state": "ZrF₄", "formula": "ZrF₄", "bonded_neighbours_Å": {"Zr1": "F5 1.90, F3 1.90, F2 1.90, F4 1.90"}, "bader_charges_e": {"Zr1": 2.75, "F5": -0.69}}, {"state": "SiCl₄", "formula": "SiCl₄", "bonded_neighbours_Å": {"Si1": "Cl3 2.02, Cl2 2.02, Cl5 2.02, Cl4 2.02"}, "bader_charges_e": {"Si1": 3.03, "Cl5": -0.76}}, {"state": "SiFCl₃", "formula": "SiCl₃F", "bonded_neighbours_Å": {"Si1": "F2 1.57, Cl3 2.01, Cl4 2.01, Cl5 2.01"}, "bader_charges_e": {"Si1": 3.14, "F2": -0.86, "Cl5": -0.76}}]}, "run_times": ["r²SCAN+rVV10 relaxation in our DFT code, with the learned potential PET-MAD choosing the steps, 11 runs (160 to 165 atoms): 61 to 294 s each on 16 vCPUs (AMD EPYC, AMD EPYC 9755, Intel Xeon, Intel Xeon 6975P-C).", "r²SCAN+rVV10 single point in our DFT code, with a search for lower electronic states, 11 runs (160 to 165 atoms): 142 to 440 s each on 16 vCPUs (AMD EPYC, AMD EPYC 9755, Intel Xeon).", "search for low forms with the learned potential PET-MAD and D3(BJ), 5 runs (160 to 165 atoms): 2,609 to 4,687 s each on 16 vCPUs (AMD EPYC, Intel Xeon).", "search for low forms with the learned potential PET-MAD and D3(BJ) (165 atoms): 3,458 s on 32 vCPUs (AMD EPYC).", "rev-vdW-DF2 single point in our DFT code, with a search for lower electronic states, 4 runs (160 to 165 atoms): 96 to 187 s each on 16 vCPUs (AMD EPYC, AMD EPYC 9755).", "RPBE single point in our DFT code, with a search for lower electronic states, 4 runs (160 to 165 atoms): 77 to 146 s each on 16 vCPUs (AMD EPYC, AMD EPYC 9755).", "HSE06-D3(BJ) single point in our DFT code, with a search for lower electronic states, 2 runs (165 atoms): 23 s each on one H100.", "ωB97M-V single point in our DFT code, with a search for lower electronic states, 2 runs (165 atoms): 79 s each on one H100.", "search for a molecule's low forms with the learned potential OrbMol-v2, 6 runs (2 to 5 atoms): 9 to 18 s each on 8 vCPUs (AMD EPYC, Intel Xeon).", "r²SCAN+rVV10 relaxation of a molecule in our DFT code, with the learned potential OrbMol-v2 choosing the steps, 6 runs (2 to 5 atoms): 12 to 17 s each on 16 vCPUs (AMD EPYC).", "r²SCAN+rVV10 single point of a molecule in our DFT code, with a search for lower electronic states, 6 runs (2 to 5 atoms): 31 to 48 s each on 8 vCPUs (AMD EPYC).", "rev-vdW-DF2 single point of a molecule in our DFT code, with a search for lower electronic states, 6 runs (2 to 5 atoms): 18 to 26 s each on 8 vCPUs (AMD EPYC).", "RPBE single point of a molecule in our DFT code, with a search for lower electronic states, 6 runs (2 to 5 atoms): 9 to 12 s each on 8 vCPUs (AMD EPYC).", "HSE06-D3(BJ) single point of a molecule in our DFT code, with a search for lower electronic states, 4 runs (2 to 5 atoms): 17 to 28 s each on 8 vCPUs (AMD EPYC).", "ωB97M-V single point of a molecule in our DFT code, with a search for lower electronic states, 4 runs (2 to 5 atoms): 60 to 99 s each on 8 vCPUs (AMD EPYC).", "HSE06-D3(BJ) single point in our DFT code, with a search for lower electronic states, 2 runs (160 atoms): 21 to 22 s each on one H200.", "ωB97M-V single point in our DFT code, with a search for lower electronic states, 2 runs (160 atoms): 59 to 61 s each on one H200.", "HSE06-D3(BJ) single point of a molecule in our DFT code, with a search for lower electronic states, 2 runs (5 atoms): 11 to 12 s each on one H200.", "ωB97M-V single point of a molecule in our DFT code, with a search for lower electronic states, 2 runs (5 atoms): 14 s each on one H200.", "r²SCAN+rVV10 single point of the bulk crystal in our DFT code, with a search for lower electronic states (30 atoms): 18 s on 16 vCPUs (AMD EPYC).", "rev-vdW-DF2 single point of the bulk crystal in our DFT code, with a search for lower electronic states (30 atoms): 11 s on 16 vCPUs (AMD EPYC).", "RPBE single point of the bulk crystal in our DFT code, with a search for lower electronic states (30 atoms): 10 s on 16 vCPUs (AMD EPYC).", "HSE06-D3(BJ) single point of the bulk crystal in our DFT code, with a search for lower electronic states (30 atoms): 23 s on one H200.", "ωB97M-V single point of the bulk crystal in our DFT code, with a search for lower electronic states (30 atoms): 36 s on one H200."]}